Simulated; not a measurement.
{"what": "The passage of one Mn atom through monolayer 1T-HfSe₂ with one Se vacancy in the upper face.", "series": ["Metals through monolayer 1T-HfSe₂ with one Se vacancy in the upper face (the metal changes)", "Mn through openings in monolayer 1T-HfSe₂ (the opening changes)", "Mn through sheets with one chalcogen vacancy in the upper face (the sheet changes)"], "method": "Plane-wave PAW DFT in our DFT code, with a smooth cutoff about 480 eV, Gaussian smearing of 0.01 eV, a dipole correction and a search for lower electronic states at each minimum and top. Structures, and every value that names no other method, are from r²SCAN+rVV10 on Γ alone, at its own lattice constant. The values of HSE06+rVV10, rev-vdW-DF2, RPBE are single points at those structures, and not their own minima or saddles. HSE06's rVV10 has our DFT code's own fitted damping. RPBE has no dispersion. Each value under energies includes the change that r²SCAN+rVV10 gave on a Γ-centred 3×3 k-mesh. The periodic cell is neutral, with one guest, and the sheet free-standing, with no substrate, metal film or field. Energies are static, with no zero-point or thermal terms, and with collinear spin and no spin–orbit coupling.", "search": "The learned potential PET-MAD-S 1.6 proposed the structures: it dropped the atom on up to ten spots of each face (or of one, where they're alike) and put it at 16 random places in the sheet, all within 2.8 Å of the defect's middle, and relaxed 9 ways through, of which 1 had its minima relaxed in DFT. The minima and tops given here were then relaxed in r²SCAN+rVV10, with every atom free and the cell fixed, the tops by a climbing elastic band. The atom was also dropped into the widest channel in r²SCAN+rVV10 itself. The path is the lowest over all those hops, which may be joined through copies by symmetry. Hops that looked far lower than the highest weren't climbed. No path was tried on which the atom stays behind in place of one of the sheet's, so a lower route may exist.", "lab_check": "The barriers are unchecked, as we found no measured one for a metal's passage through a known opening. Against related measurements, mostly on supported sheets or bulk crystals, r²SCAN+rVV10 missed two of our marks. Taking a top under the free atom's energy plus 0.3 eV as passable, it gave 4 of 5 reported outcomes (3 of them inferred with DFT's help), but not the only one that was blocked, Au at bilayer silica. For K on graphene it gave a binding 46% (0.46 eV) stronger, and a height just over 7% lower, than those on graphite, against marks of 25% and 7%. It met our marks on 6 bond lengths in graphene's holes (1.2% off on average; 4 are EXAFS fits of N-doped carbon powders) and on adatoms' sites and magnetism (5 of 6 right, but not Co's site).", "known_errors": "The search can miss a lower path or minimum. A second one, with other random starts and twice the effort, moved 5 of 58 random cases' barriers by over 0.1 eV: one down by 0.4 eV (53%), and four up by 8 to 14%. Another learned potential led DFT to a barrier over 0.1 eV lower in 2 of 27 (by 4 to 5%), and to such a deeper minimum in 1 of 28 (by 7% of its binding). Cells about twice as large moved 10 barriers by 0.05 eV on average (1.5% of their mean, but 45% of the smallest), and their binding energies by up to 7%, though the cases that depend most on the k-mesh weren't among them. In 4 cases VASP, on the same structures, differed by up to 0.02 eV in the barrier (at most 8%) and up to 0.13 eV in the binding energy (29% of that one).", "definitions": "A minimum counts if the guest has pulled none of the sheet's atoms from its place and lies within 3.6 Å of the defect's axis, or else only where no other was found. A landing is the lowest such one that an atom dropped from that side relaxed into, which can lie within the sheet, or at which the proposed paths stopped at over 2.1 Å from the middle on that side, if the way from there has the same top. A barrier is the path's top over that landing, so it leaves out the energy to get away again afterwards. The binding energy is the free atom's and the empty sheet's, less that of the deepest minimum that counts, which needn't lie on the path. A height is over the sheet's middle plane, as that lies about the atom. The solid metal is Mn started in its antiferromagnetic γ form, which in r²SCAN+rVV10 slides to bcc.", "empty_sheet": {"cell": "Hf16Se31", "unstrained_lattice_constant_A": 3.755, "faces_are_alike": false, "widest_straight_channel_radius_to_the_nuclei_A": 2.09, "cell_moment_muB": {"r²SCAN+rVV10": 0.0, "HSE06+rVV10": 0.0, "rev-vdW-DF2": 0.0, "RPBE": 0.0}, "highest_filled_and_lowest_empty_level_from_the_upper_vacuum_eV": {"r²SCAN+rVV10": [-4.99, -4.84], "HSE06+rVV10": [-5.04, -4.71]}, "about": "This is the lowest form that was found from starts near the plain cut. One whose atoms have hopped to other sites could be lower.", "largest_move_as_the_opening_relaxed_A": 0.43}, "free_atom_moment_muB": {"r²SCAN+rVV10": 5.0, "HSE06+rVV10": 5.0, "rev-vdW-DF2": 5.0, "RPBE": 5.0}, "energies": {"barrier_from_above_eV": {"r²SCAN+rVV10": 1.51, "HSE06+rVV10": 1.68, "rev-vdW-DF2": 1.11, "RPBE": 1.4}, "barrier_from_below_eV": {"r²SCAN+rVV10": 1.4, "HSE06+rVV10": 1.26, "rev-vdW-DF2": 1.4, "RPBE": 1.57}, "binding_energy_eV": {"r²SCAN+rVV10": 2.57, "HSE06+rVV10": 2.29, "rev-vdW-DF2": 2.42, "RPBE": 2.0}, "top_over_the_free_atom_eV": {"r²SCAN+rVV10": -1.07, "HSE06+rVV10": -0.61, "rev-vdW-DF2": -1.31, "RPBE": -0.6}, "deepest_minimum_over_the_solid_metal_eV": {"r²SCAN+rVV10": 0.88}, "top_over_the_solid_metal_eV": {"r²SCAN+rVV10": 2.39}, "deepest_minimum_over_an_adatom_on_the_perfect_sheet_eV": {"r²SCAN+rVV10": -0.5, "HSE06+rVV10": -0.62, "rev-vdW-DF2": -0.12, "RPBE": -0.18}, "top_over_an_adatom_on_the_perfect_sheet_eV": {"r²SCAN+rVV10": 1.01, "HSE06+rVV10": 1.06, "rev-vdW-DF2": 0.99, "RPBE": 1.21}}, "agreement": {"barrier_from_above": "The 4 functionals span 0.57 eV (38% of r²SCAN+rVV10's value), and agree on the sign.", "binding_energy": "The 4 functionals span 0.57 eV (22% of r²SCAN+rVV10's value), and agree on the sign.", "top_over_the_free_atom": "The 4 functionals span 0.71 eV (66% of r²SCAN+rVV10's value), and agree on the sign."}, "rates": {"about": "log₁₀ of the passages a second of an atom at the upper landing, by Arrhenius's law with an assumed, and not calculated, attempt frequency of 10¹³ per second. It leaves out getting away on the far side, and the atom's leaving by easier ways.", "at_100_C": {"r²SCAN+rVV10": -7.4, "HSE06+rVV10": -9.7, "rev-vdW-DF2": -2.0, "RPBE": -5.9, "spread_in_decades": 7.7}, "at_400_C": {"r²SCAN+rVV10": 1.7, "HSE06+rVV10": 0.4, "rev-vdW-DF2": 4.7, "RPBE": 2.5, "spread_in_decades": 4.3}}, "landing_from_above": {"height_A": 2.01, "nearest_neighbours_A": {"Se": [2.58, 2.58], "Hf": [2.91, 2.91]}, "guest_hirshfeld_moment_muB": 4.43, "guest_bader_charge_e": 0.35, "largest_move_of_a_sheet_atom_A": 0.29, "cell_moment_muB": {"r²SCAN+rVV10": 3.0, "HSE06+rVV10": 3.0, "rev-vdW-DF2": 3.0, "RPBE": 3.0}, "about_the_moments": "On the finer k-mesh r²SCAN+rVV10 gives the cell 4.11 μB, so these moments, and the splitting of any levels, come partly from the coarser one.", "highest_filled_and_lowest_empty_level_from_the_upper_vacuum_eV": {"r²SCAN+rVV10": [-4.84, -4.7], "HSE06+rVV10": [-4.87, -4.56]}}, "landing_from_below": {"height_A": -1.72, "nearest_neighbours_A": {"Se": [2.35, 2.35, 2.35], "Hf": [2.84, 2.84, 2.85]}, "guest_hirshfeld_moment_muB": 3.27, "guest_bader_charge_e": 0.37, "largest_move_of_a_sheet_atom_A": 0.32, "cell_moment_muB": {"r²SCAN+rVV10": 1.0, "HSE06+rVV10": 1.0, "rev-vdW-DF2": 1.0, "RPBE": 1.0}, "about_the_moments": "On the finer k-mesh r²SCAN+rVV10 gives the cell 1.44 μB, so these moments, and the splitting of any levels, come partly from the coarser one.", "highest_filled_and_lowest_empty_level_from_the_upper_vacuum_eV": {"r²SCAN+rVV10": [-5.11, -4.94], "HSE06+rVV10": [-5.19, -4.82]}}, "top_of_the_path": {"height_A": 0.37, "nearest_neighbours_A": {"Hf": [2.64, 2.72, 2.72], "Se": [2.68, 2.68, 2.76]}, "guest_hirshfeld_moment_muB": 4.15, "guest_bader_charge_e": 0.28, "largest_move_of_a_sheet_atom_A": 0.18, "cell_moment_muB": {"r²SCAN+rVV10": 3.0, "HSE06+rVV10": 5.0, "rev-vdW-DF2": 3.0, "RPBE": 3.0}, "about_the_moments": "On the finer k-mesh r²SCAN+rVV10 gives the cell 3.3 μB, so these moments, and the splitting of any levels, come partly from the coarser one.", "highest_filled_and_lowest_empty_level_from_the_upper_vacuum_eV": {"r²SCAN+rVV10": [-5.02, -4.94], "HSE06+rVV10": [-5.08, -4.8]}, "energy_of_bending_the_sheet_alone_eV": 0.27}, "path": {"about": "From above to below, in r²SCAN+rVV10, without the finer mesh. Energies count from the landing from above, and the images' include the smearing's entropy.", "steps": [{"minimum_eV": 0.0, "height_A": 2.01, "nearest_neighbours_A": {"Se": [2.58, 2.58], "Hf": [2.91, 2.91]}}, {"hop": "climbed", "top_eV": 1.37, "images_height_A": [2.01, 2.0, 1.64, 1.02, 0.37, -0.25, -0.84, -1.36, -1.73], "images_eV": [0.0, 0.0, 0.48, 1.02, 1.37, 1.24, 0.91, 0.25, 0.04], "images_cell_moment_muB": [3.0, 3.0, 3.0, 3.0, 3.0, 3.0, 1.0, 1.0, 1.0]}, {"minimum_eV": 0.04, "height_A": -1.72, "nearest_neighbours_A": {"Se": [2.35, 2.35, 2.35], "Hf": [2.84, 2.84, 2.85]}}], "crosses_this_far_from_the_axis_A": 0.0}, "structures": {"about": "Cartesian positions in Å, from r²SCAN+rVV10, of the guest and of 24 of the sheet's atoms about its way.", "cell": [[15.019, 0.0, 0.0], [-7.51, 13.007, 0.0], [0.0, 0.0, 17.0]], "empty": ["Hf -2.17 1.26 -0.26", "Se -1.81 -1.05 -1.49", "Se -1.87 3.17 1.50", "Se -3.93 2.27 -1.70", "Hf 0.00 -2.51 -0.26", "Se 1.81 -3.20 1.50", "Se 0.00 -4.53 -1.70", "Hf 2.18 1.26 -0.26", "Se 3.68 0.04 1.50", "Se 1.81 -1.05 -1.49", "Hf 0.00 4.35 0.00", "Se 1.87 3.17 1.50", "Se 0.00 2.10 -1.49", "Se -1.89 5.42 -1.53", "Hf 3.77 -2.18 0.00", "Se 3.75 -4.35 -1.53", "Se 5.64 -1.08 -1.53", "Se 3.93 2.27 -1.70", "Se 1.89 5.42 -1.53", "Se -3.68 0.04 1.50", "Se -5.64 -1.08 -1.53", "Hf -3.77 -2.18 0.00", "Se -1.81 -3.20 1.50", "Se -3.75 -4.35 -1.53"], "landing_from_above": ["Mn -1.17 -0.68 1.82", "Hf -1.94 1.14 -0.33", "Se -1.93 -1.12 -1.75", "Se -1.82 3.11 1.47", "Se -3.90 2.23 -1.61", "Hf 0.01 -2.25 -0.33", "Se 1.78 -3.13 1.47", "Se -0.02 -4.49 -1.61", "Hf 2.03 1.17 -0.17", "Se 3.64 0.00 1.54", "Se 1.90 -1.04 -1.64", "Hf -0.01 4.36 -0.01", "Se 1.82 3.15 1.54", "Se 0.05 2.16 -1.64", "Se -1.91 5.41 -1.54", "Hf 3.77 -2.18 -0.01", "Se 3.73 -4.35 -1.54", "Se 5.64 -1.04 -1.52", "Se 3.85 2.22 -1.54", "Se 1.92 5.41 -1.52", "Se -3.65 -0.01 1.53", "Se -5.68 -1.05 -1.56", "Hf -3.78 -2.18 -0.11", "Se -1.83 -3.15 1.53", "Se -3.75 -4.39 -1.56"], "landing_from_below": ["Mn 0.00 0.00 -1.85", "Hf -2.04 1.18 -0.26", "Se -2.03 -1.17 -1.69", "Se -1.87 3.14 1.51", "Se -3.86 2.23 -1.67", "Hf 0.00 -2.36 -0.26", "Se 1.78 -3.18 1.51", "Se 0.00 -4.46 -1.67", "Hf 2.05 1.18 -0.27", "Se 3.65 0.05 1.50", "Se 2.03 -1.17 -1.69", "Hf 0.00 4.35 0.04", "Se 1.87 3.14 1.50", "Se 0.00 2.34 -1.69", "Se -1.89 5.45 -1.51", "Hf 3.77 -2.18 0.04", "Se 3.78 -4.36 -1.51", "Se 5.66 -1.09 -1.51", "Se 3.87 2.23 -1.67", "Se 1.89 5.45 -1.51", "Se -3.65 0.05 1.51", "Se -5.66 -1.09 -1.51", "Hf -3.77 -2.18 0.04", "Se -1.78 -3.18 1.51", "Se -3.78 -4.36 -1.51"], "top_of_the_path": ["Mn 0.00 -0.05 0.35", "Hf -2.27 1.32 -0.25", "Se -1.78 -1.05 -1.38", "Se -1.90 3.21 1.50", "Se -4.01 2.31 -1.72", "Hf 0.00 -2.64 -0.14", "Se 1.86 -3.27 1.58", "Se 0.00 -4.61 -1.71", "Hf 2.27 1.32 -0.25", "Se 3.73 0.06 1.52", "Se 1.78 -1.05 -1.38", "Hf 0.00 4.38 0.00", "Se 1.90 3.22 1.51", "Se 0.00 2.05 -1.44", "Se -1.88 5.42 -1.58", "Hf 3.78 -2.20 0.05", "Se 3.75 -4.32 -1.54", "Se 5.62 -1.08 -1.53", "Se 4.01 2.30 -1.72", "Se 1.88 5.42 -1.57", "Se -3.72 0.06 1.51", "Se -5.62 -1.08 -1.53", "Hf -3.79 -2.20 0.05", "Se -1.86 -3.27 1.57", "Se -3.75 -4.32 -1.54"]}, "run_times": ["relaxation with r²SCAN+rVV10 in our DFT code (3 atoms): 8 s on 8 vCPUs (AMD EPYC).", "starting structures, relaxed by the learned potential PET-MAD-S 1.6 (47 atoms): 27 s on 4 vCPUs (AMD EPYC).", "r²SCAN+rVV10 relaxations in our DFT code, with searches for lower electronic states, 24 runs (47 to 48 atoms): 92 to 1,844 s each on 16 vCPUs (AMD EPYC, Intel Xeon).", "a search for resting places and paths, by the learned potential PET-MAD-S 1.6 (48 atoms): 717 s on 8 vCPUs (AMD EPYC).", "r²SCAN+rVV10 climbing elastic band in our DFT code, with a search for lower electronic states at its top (48 atoms): 4,560 s on 16 vCPUs (Intel Xeon).", "single points in our DFT code, with searches for lower electronic states, by r²SCAN+rVV10, rev-vdW-DF2, RPBE, 5 runs (1 to 48 atoms): 38 to 1,191 s each on 16 vCPUs (AMD EPYC, Intel Xeon).", "HSE06+rVV10 single point in our DFT code, started from r²SCAN+rVV10's, with searches for lower electronic states, 3 runs (48 atoms): 770 to 3,480 s each on 16 vCPUs (Intel Xeon).", "single points in our DFT code, with searches for lower electronic states, by r²SCAN+rVV10 (47 atoms): 129 s on 16 vCPUs (Intel Xeon).", "HSE06+rVV10 single point in our DFT code, started from r²SCAN+rVV10's, with searches for lower electronic states, 2 runs (1 to 47 atoms): 14 to 43 s each on one H200.", "r²SCAN+rVV10 relaxation of the solid metal in our DFT code (2 atoms): 13 s on 8 vCPUs (AMD EPYC)."]}